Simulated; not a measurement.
{"formula": "LuNiO3", "space_group": "P2_1/c", "property": "band gap", "method": {"name": "HSE06, without phonons or spin–orbit coupling", "program": "dft", "known_error": "In our tests on 44 magnetic insulators of 3d metals, HSE06 missed the measured gap, mostly an edge of absorption, by 0.7 eV on average, and was usually too wide."}, "notes": ["The least direct gap is taken within one spin.", "HSE06's band edges were sought on its k-mesh, at points where the ground state's bands lie at or near their edges, and where its own levels pointed to a narrower gap. So a place that symmetry doesn't fix is usually taken from those bands, and is only rough.", "HSE06 can hold up moments and open a false gap in a compound that is really a metal, as many with one d electron or a mixed valence are.", "Coordinates of k are in the reciprocal axes of the conventional cell.", "The remaining notes are on the crystal's structure and ground state.", "The measured crystal that matches it was made under high pressure, and may be only metastable at normal pressure.", "r²SCAN+U can choose the wrong magnetic order, or give one to a crystal that really has none."], "structure": {"cell": {"a": 5.107, "b": 5.483, "c": 8.932, "beta": 124.67}, "sites": [["Lu", "4e", 0.2272, 0.0776, 0.7494], ["Ni", "2a", 0, 0, 0], ["Ni", "2d", 0.5, 0, 0.5], ["O", "4e", 0.143, 0.187, 0.4458], ["O", "4e", 0.2604, 0.7028, 0.4422], ["O", "4e", 0.3696, 0.0373, 0.2567]], "relaxed_in": "r²SCAN+U (U = 2.4 eV on Ni)", "starting_structure": "a measured one from the Crystallography Open Database"}, "values": {"band_gap_eV": 1.25, "gap_type": "indirect", "valence_top_at": "zone-boundary point k = (0.5, 0, 0)", "conduction_bottom_at": "near k = (0.34, 0.4, −0.33)", "least_direct_gap_eV": 1.41, "least_direct_gap_at": "zone-boundary point k = (0, 0.5, 0.5)", "sizes_of_the_largest_moments_within_atomic_spheres_μB": {"Ni": 1.57}}, "measured": ["Measured: ordered moment 1.4 μB (monoclinic P21/n, for Ni, larger-moment Ni site, charge-ordered).", "Measured: ordered moment 0.7 μB (monoclinic P21/n, for Ni, smaller-moment Ni site, charge-ordered)."], "ground_state": {"method": "r²SCAN+U", "program": "dft", "energy_above_hull_meV_per_atom": 0, "band_gap_eV": 0.45, "magnetic_order": "ferromagnetic"}, "notes_on_the_results": {"notes": ["Both edges belong to the majority spin."]}, "run_times": {"this_property": ["HSE06 single point with band energies (20 atoms, 36 k-points, bands at 9 k-points, spin-polarised): 5.8 min on 16 vCPUs (AMD EPYC)."]}}